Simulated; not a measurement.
{"formula": "RaAs", "space_group": "P-62m", "property": "electric field gradients and quadrupole couplings", "method": {"name": "r²SCAN+rVV10", "program": "dft", "known_error": "In our tests on 74 crystals, 83 quadrupole couplings of various elements lay typically 10% from the measured ones, and within 25% four times in five, though small ones can be far off."}, "notes": ["The gradients are for atoms at rest. Vzz is the tensor's principal value of largest size. A coupling is the size of eQVzz/h, for the isotope's tabulated quadrupole moment Q (Stone, IAEA, INDC(NDS)-0833, 2021). A site's number counts its element's sites in the structure's order.", "We haven't compared a gradient at Ra1 and Ra2 with measurement, so the known error doesn't cover it.", "The values leave out spin–orbit coupling.", "The remaining notes are on the crystal's structure and ground state.", "Nearly all the compounds of Ra from which the hull is built are copies of like elements' compounds, so a missing competing phase is likelier than usual."], "caution": "The crystal's structure or ground state is in some doubt; see the notes after the results.", "values": {"sites": {"Ra1": {"Vzz_1e21_V_per_m2": -6.36, "asymmetry": 0.05}, "Ra2": {"Vzz_1e21_V_per_m2": -9.8, "asymmetry": 0.15}, "As1": {"Vzz_1e21_V_per_m2": 28.3, "asymmetry": 0.0, "Vzz_axis": "along c (towards a neighbouring As)", "isotope": "75As", "quadrupole_coupling_size_MHz": 213, "highest_NQR_line_MHz": 106}, "As2": {"Vzz_1e21_V_per_m2": 31.8, "asymmetry": 0.0, "Vzz_axis": "along c (towards a neighbouring As)", "isotope": "75As", "quadrupole_coupling_size_MHz": 239, "highest_NQR_line_MHz": 119}}}, "structure": {"cell": {"a": 8.938, "c": 6.73}, "sites": [["Ra", "3f", 0.3035, 0, 0], ["Ra", "3g", 0.6397, 0, 0.5], ["As", "2e", 0, 0, 0.3155], ["As", "4h", "1/3", "2/3", 0.1909]], "relaxed_in": "r²SCAN+rVV10", "starting_structure": "a guess, made by putting other elements into another crystal's structure, with its cell estimated from like compounds, by learned potentials and a fit to DFT's volumes"}, "ground_state": {"method": "r²SCAN+rVV10", "program": "dft", "energy_above_hull_meV_per_atom": 14, "magnetic_order": "none"}, "notes_on_the_results": {"notes": ["By Löwdin's projections, As1's p orbital along the axis of Vzz holds 0.95 electrons, and the two across it 1.43 each on average; As2's p orbital along the axis of Vzz holds 0.93 electrons, and the two across it 1.43 each on average. These counts move charge from anions to cations, so they compare only between sites with like neighbours, and to about 0.03 electron. In our tests such counts followed large changes of a gradient, but not always those of about 10%.", "The remaining notes are on the crystal's structure and ground state.", "An estimate puts this formula's other structure higher. It rests on a stored DFT result in the DFT code's r²SCAN, shifted by a fit to the scale of the DFT code's r²SCAN+rVV10. Only the shift depends on a structure that a learned potential relaxed.", "In r²SCAN+rVV10, a gap as narrow as this crystal's is often half the real one, or less."]}, "run_times": {"this_property": ["r²SCAN+rVV10 single point with electric field gradients (12 atoms, 150 k-points): 67 s on 4 vCPUs (Intel Xeon).", "r²SCAN+rVV10 single point (12 atoms, 150 k-points): 91 s on 4 vCPUs (Intel Xeon).", "Together these used 11 vCPU-minutes."]}}